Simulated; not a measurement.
{"step": "Rh(cod)* → Rh(cyclo[CH2CH2CHCHCH2CHCHCH])* + H*", "abbreviations": {"cod": "1,5-cyclooctadiene, C8H12"}, "face": "Rh(100)", "about": "Part of a network of reactions for the thermal atomic layer deposition of Rh on itself. The slab was cut from the crystal at rev-vdW-DF2's lattice (a = 3.811 Å), and is 7.6 Å thick, with its lowest 60% of atoms held. In rev-vdW-DF2 its surface energy is 14% above that of the lowest face that was tried, (111). In rev-vdW-DF2's tests of this slab with Cl, CO and an adatom, a finer k-mesh than the energies' moved an energy of adsorption by up to 0.01 eV (0.6%), a wider cell (where the site was the same) by 0.007 eV (0.4%), and more held layers by 0.02 eV (1.1%), where the percentages are of those energies' mean size.", "method": "Plane-wave PAW DFT in our DFT code. rev-vdW-DF2 made the structures and vibrations, from starts that learned potentials proposed, and r²SCAN+rVV10, optB88-vdW and RPBE are single points on those structures. optB88-vdW is close kin to rev-vdW-DF2, so their agreement shows little, and RPBE has no dispersion, so it binds large fragments too weakly. A star marks what is adsorbed. Each fragment is alone in its cell on a clean face, where a film that grows is crowded and rough. Energies are electronic, with no zero-point energy unless they say so. The slab is Rh80, with its lowest 48 atoms held, in a cell of 1.16 nm² by 27.5 Å, with a dipole correction. Its k-mesh is 2×2 shifted for structures and 3×3 for energies, which are extrapolated from a Gaussian smearing of 0.2 eV. Each energy had a search for lower electronic states. rev-vdW-DF2's also tested for a magnet, and the other methods have spin only where it found one. Wavenumbers are with the slab held still, so by the reduced mass the stretch of a bond to one of its atoms is too low, by up to about half where that atom is much the lighter. Reactants and products are each at their lowest found, and apart, from runs that aren't among those timed here. Atoms count as bonded within 1.22 times the sum of their covalent radii plus 0.1 Å, and hollows of different stacking aren't told apart.", "search": "The learned potential PET-MAD began 18 scans and 40 guesses with the bonds half made, and refined the lowest, which it also tried at 24 other places. Another learned potential climbed from 32 copies of the lowest tops. DFT tried 3 of the lowest paths, and a lower one may exist. Moves between sites and conformers are taken to be faster than the step. One calculator jumped between all these structures, which is the likely cause of any warning on its trajectory's energy.", "known_errors": ["Against 15 barriers of small molecules on Ru, Rh, Ir and NiAl, derived from measurements (three are those of functionals that match molecular beams, one of them RPBE), the mean absolute error was 0.41 eV (46% of the mean size) in rev-vdW-DF2, 0.50 (55%) in r²SCAN+rVV10, 0.35 (39%) in optB88-vdW and 0.16 (18%) in RPBE. On average rev-vdW-DF2 put the 7 from the gas 0.56 eV (77%) too low, the 5 splittings on the surface 0.29 eV (31%) too low and the 3 recombinations 0.28 eV (22%) too high. In rev-vdW-DF2, 29 differences between them of over 0.2 eV (0.87 on average) were 58% off, and 86% had the right sign. So rev-vdW-DF2 missed our pass mark (0.2 eV and 25%, with differences under 50% off and 85% right in sign). RPBE met it. Trends between faces are barely tested. No measured case had a halogen, a precursor or a large ligand, or was on Mo or a silicide.", "In all 26 whole reactions that were checked against tabulated enthalpies (of metal halides, carbonyls and RuO₄), all four methods put the way from the gaseous precursor to the film too far uphill, by a mean 1.6 to 1.9 eV a molecule (47% to 57% of the mean size). Their spread doesn't show this error, and how it's shared among the steps is unknown.", "A random 162 steps were searched again on PET-MAD alone, about three times as hard and from another seed. In rev-vdW-DF2 its top was over 0.1 eV lower (about 14% of a typical barrier) in 24, and that much higher in 11. Only 10 of the lower ones were converged saddles that lead to the products, and those were at most 0.5 eV lower.", "As a test of the program alone, VASP made r²SCAN+rVV10 single points on the same structures for 1099 steps of smaller fragments without spin. Its barriers differed from our DFT code's by a mean 0.004 eV (0.6% of their mean size), and by at most 0.03."], "outcome": "The top is a saddle that was converged on DFT's forces, with a negative curvature along its mode. DFT relaxations from its two sides gave the structures before and after it. Those could stop at 0.05 eV/Å, so either may be a shelf and no true minimum.", "top_above_the_reactants_eV": {"rev-vdW-DF2": 0.84, "r²SCAN+rVV10": 0.73, "optB88-vdW": 0.97, "RPBE": 1.28, "range": "0.55 eV, 58% of their mean size (0.24 eV without RPBE)"}, "reaction_energy_eV": {"rev-vdW-DF2": 0.06, "r²SCAN+rVV10": -0.15, "optB88-vdW": 0.23, "RPBE": 0.67, "range": "0.82 eV, 295% of their mean size (0.38 eV without RPBE)", "signs": "differ"}, "rates": {"about": "By transition-state theory, at kT/h over the highest in free energy of the top and the two sides, with no tunnelling, diffusion or count of equivalent paths. Where two fragments meet, a constant is per site, and is to be multiplied by both coverages. The adsorbate's atoms vibrate harmonically on a rigid slab, with imaginary modes and those under 50 cm⁻¹ raised to that, which understates the entropy of what is loosely bound.", "°C": [200, 300, 400], "forward": {"rev-vdW-DF2_zero_point_change_to_the_top_eV": -0.2, "rev-vdW-DF2_prefactor_over_the_top_at_300_°C_per_s": "1.3e+12", "log10_rate_constant_per_s": {"rev-vdW-DF2": [5.3, 6.6, 7.4], "r²SCAN+rVV10": [6.5, 7.5, 8.2], "optB88-vdW": [3.9, 5.4, 6.4], "RPBE": [0.6, 2.6, 4.1], "range": [5.9, 4.9, 4.1], "range_without_RPBE": [2.6, 2.1, 1.8]}}, "backward": {"rev-vdW-DF2_zero_point_change_to_the_top_eV": 0.03, "rev-vdW-DF2_prefactor_over_the_top_at_300_°C_per_s": "4.8e+12", "log10_rate_constant_per_s": {"rev-vdW-DF2": [4.0, 5.6, 6.6], "r²SCAN+rVV10": [3.0, 4.7, 5.9], "optB88-vdW": [4.4, 5.8, 6.9], "RPBE": [5.8, 7.0, 7.9], "range": [2.8, 2.3, 2.0], "range_without_RPBE": [1.4, 1.1, 1.0]}}}, "in_rev-vdW-DF2": {"apart": {"Rh(cod)*": "Rh to 4 Rh", "Rh(cyclo[CH2CH2CHCHCH2CHCHCH])*": "Rh to 4 Rh; C to 1 Rh; C to 2 Rh", "H*": "H to 2 Rh"}, "along_the_path": {"before": {"eV_against_the_top_on_the_structures_mesh": -0.74, "parting_C6–H8_Å": 1.11, "bonded": "Rh to 4 Rh"}, "top": {"eV_against_the_top_on_the_structures_mesh": 0.0, "parting_C6–H8_Å": 1.48, "bonded": "Rh to 4 Rh; C to 1 Rh (×2); H to 2 Rh"}, "after": {"eV_against_the_top_on_the_structures_mesh": -0.46, "parting_C6–H8_Å": 2.7, "bonded": "Rh to 4 Rh; C to 1 Rh (×2); H to 2 Rh"}}, "at_the_top": {"bonds_to_the_slab_Å": {"Rh1–Rh(s)": [2.47, 2.65, 2.66, 2.67], "C4–Rh(s)": [2.15], "C6–Rh(s)": [2.34], "H8–Rh(s)": [1.77, 1.83]}, "own_bonds_Å": {"Rh1–C2": 2.11, "C2–C4": 1.48, "C4–C6": 1.45, "C6–C9": 1.53, "Rh1–C12": 2.17, "C9–C12": 1.52, "Rh1–C14": 2.14, "C12–C14": 1.41, "C14–C16": 1.51, "C2–C19": 1.54, "C16–C19": 1.54}, "bader_charge_e": 0.11, "bader_charges_e": {"Rh1": 0.21, "C2": -0.09, "C4": -0.09, "C6": -0.06, "C9": 0.06, "C12": -0.09, "C14": -0.08, "C16": 0.05, "C19": 0.05}, "work_function_eV": {"clean": 5.37, "with_it": 4.2}, "d_band_centre_of_the_bonded_atoms_when_clean_eV": -1.69, "largest_move_of_a_slab_atom_Å": 0.36, "wavenumbers_cm-1": "494i 52 76 84 107 124 152 183 213 259 300 321 343 396 424 461 527 548 663 669 732 754 789 799 830 860 874 922 925 957 976 998 1025 1057 1082 1121 1142 1171 1183 1217 1250 1271 1284 1301 1310 1318 1348 1381 1413 1421 1448 1457 2757 2873 2895 2920 2944 2955 2965 2982 2991 3005 3020", "structure_Å": "Rh1 0.00 0.00 1.82; C2 -1.84 0.10 2.84; H3 -2.35 1.02 2.47; C4 -2.48 -1.11 2.27; H5 -3.59 -1.07 2.15; C6 -1.91 -2.42 2.50; H7 -2.65 -3.23 2.60; H8 -1.34 -3.03 1.28; C9 -0.67 -2.61 3.37; H10 -1.01 -2.53 4.43; H11 -0.32 -3.64 3.23; C12 0.49 -1.67 3.13; H13 1.37 -2.16 2.70; C14 0.73 -0.43 3.78; H15 1.77 -0.09 3.79; C16 -0.18 0.22 4.79; H17 0.11 1.28 4.86; H18 -0.03 -0.21 5.79; C19 -1.66 0.13 4.37; H20 -2.22 0.99 4.78; H21 -2.13 -0.77 4.81; Rh(s) -1.62 -1.54 0.36; Rh(s) -1.55 1.19 0.02; Rh(s) 1.20 -1.56 0.04; Rh(s) 1.18 1.20 0.01; Rh(s) -1.53 -4.30 -0.02"}}, "run_times": ["a search for a fragment's poses with the learned potential PET-MAD (101 atoms): 1,356 s on 16 vCPUs (Intel Xeon).", "a search for a step's saddles with the learned potential PET-MAD (101 atoms): 2,158 s on 16 vCPUs (Intel Xeon).", "rev-vdW-DF2 search for a saddle and its ends in our DFT code, with the learned potential PET-MAD choosing the steps (101 atoms): 1,656 s on 16 vCPUs (AMD EPYC).", "rev-vdW-DF2 relaxation of a slab in our DFT code (80 atoms): 67 s on 16 vCPUs (Intel Xeon).", "rev-vdW-DF2 single point on a slab in our DFT code, with a search for lower electronic states, 3 runs (80 to 101 atoms): 27 to 1,533 s each on 16 vCPUs (AMD EPYC, Intel Xeon).", "r²SCAN+rVV10 single point on a slab in our DFT code, with a search for lower electronic states, 2 runs (80 to 101 atoms): 194 to 648 s each on 16 vCPUs (AMD EPYC, Intel Xeon).", "optB88-vdW single point on a slab in our DFT code, with a search for lower electronic states, 2 runs (80 to 101 atoms): 53 to 210 s each on 16 vCPUs (AMD EPYC, Intel Xeon).", "RPBE single point on a slab in our DFT code, with a search for lower electronic states, 2 runs (80 to 101 atoms): 59 to 129 s each on 16 vCPUs (AMD EPYC, Intel Xeon).", "searches for saddles and their ends with a learned potential, and not DFT (101 atoms): 25 s on one shared H100.", "rev-vdW-DF2 force constants of an adsorbate by finite differences in our DFT code, 4 runs (101 atoms): 736 to 2,214 s each on 16 vCPUs (AMD EPYC, Intel Xeon)."]}